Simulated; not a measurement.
{"formula": "LaNiF7", "space_group": "P2_1/c", "property": "electric field gradients and quadrupole couplings", "method": {"name": "r²SCAN+U (U = 2.4 eV on Ni)", "program": "our DFT code", "known_error": "In our tests on 74 crystals, none a known magnet or with a U, 83 quadrupole couplings lay typically 10% from the measured ones, but small ones can be far off, and in four salts with nearly degenerate d orbitals Fe's Mössbauer splittings were mostly 1.6 to 3 times too large."}, "notes": ["The gradients are for atoms at rest. Vzz is the tensor's principal value of largest size. A coupling is the size of eQVzz/h, for the isotope's tabulated quadrupole moment Q (Stone, IAEA, INDC(NDS)-0833, 2021). A site's number counts its element's sites in the structure's order.", "The gradient at Ni is less sure than the known error says. In our repeats of gradients over 0.3 × 10²¹ V/m² that passed our other checks, our DFT code's and VASP's sizes differed by over a quarter at 17 of 48 sites of Ni and 12 of 44 of Ir, against 4% of all others.", "The remaining notes are on the crystal's structure and ground state.", "In a compound of low-spin Fe, Co or Ni without moments, the gap in r²SCAN+U can be too wide as well as too narrow."], "structure": {"cell": {"a": 9.049, "b": 5.322, "c": 12.073, "beta": 119.08}, "sites": [["La", "4e", 0.1912, 0.2352, 0.2611], ["Ni", "4e", 0.2777, 0.743, 0.0421], ["F", "4e", 0.0402, 0.6377, 0.7215], ["F", "4e", 0.0537, 0.7378, 0.9568], ["F", "4e", 0.2709, 0.5715, 0.1657], ["F", "4e", 0.2739, 0.0264, 0.1177], ["F", "4e", 0.2842, 0.0419, 0.4683], ["F", "4e", 0.2898, 0.5837, 0.4215], ["F", "4e", 0.5017, 0.7393, 0.131]], "relaxed_in": "r²SCAN+U (U = 2.4 eV on Ni)", "starting_structure": "a guess, made by putting other elements into another crystal's structure, and relaxing or resizing it with learned potentials"}, "values": {"sites": {"La": {"Vzz_1e21_V_per_m2": -11.1, "asymmetry": 0.73, "Vzz_axis": "at 38° to its shortest bond (to F)", "isotope": "139La", "quadrupole_coupling_size_MHz": 55.3, "highest_NQR_line_MHz": 11.2}, "Ni": {"Vzz_1e21_V_per_m2": 0.32, "asymmetry": 0.34, "isotope": "61Ni", "quadrupole_coupling_size_MHz": 1.25, "highest_NQR_line_MHz": 0.638}, "F1": {"Vzz_1e21_V_per_m2": 4.03, "asymmetry": 0.73}, "F2": {"Vzz_1e21_V_per_m2": 23.4, "asymmetry": 0.07}, "F3": {"Vzz_1e21_V_per_m2": 22.3, "asymmetry": 0.06}, "F4": {"Vzz_1e21_V_per_m2": 23.0, "asymmetry": 0.05}, "F5": {"Vzz_1e21_V_per_m2": 22.5, "asymmetry": 0.06}, "F6": {"Vzz_1e21_V_per_m2": 23.7, "asymmetry": 0.06}, "F7": {"Vzz_1e21_V_per_m2": 23.2, "asymmetry": 0.02}}}, "ground_state": {"method": "r²SCAN+U", "program": "our DFT code", "energy_above_hull_meV_per_atom": 0, "magnetic_order": "none"}, "run_times": {"this_property": ["Our DFT code, r²SCAN+U single point with electric field gradients (36 atoms, 72 k-points): 46 s on 16 vCPUs (Intel Xeon)."]}}